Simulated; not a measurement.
{"material": "amorphous SiO₂/largely crystalline HfO₂ with an oxide layer of 75% Ca and 25% Ra", "family": "dipole layers between amorphous silica and largely crystalline hafnia", "design": {"dopant": "Ca", "codopant": "Ra", "share": 25}, "added_cations_1e14_per_cm2": {"Ca": 5.44, "Ra": 1.81}, "method": "Learned potentials made this structure. NEP89 quenched the two films, and PET-MAD relaxed them, and then, with every mass set to 25 u, melted the middle of the stack at 5000 K, held it at 3200 K for 4.5 ps, cooled it to 1400 K in 9 ps and then to 100 K, and relaxed it. r²SCAN at 500 eV (PAW, Γ point, dipole correction) then relaxed it for up to 12 steps, towards 0.12 eV/Å. Atoms tagged 0 stayed where the potentials put them, and those tagged 2 moved as one body. The undoped stacks' and crystalline oxides' values were calculated beforehand in the DFT code, with the same PAW files. A threshold shift is the vacuum step of a blank, which is the same stack with a layer of HfO₂, less this stack's.", "check_against_measurements": "This method missed its check: for six elements, differences between mean shifts were 0.32 V off, where 0.25 was allowed and predicting no change gives 0.44. That supports a large change's direction, and not its size. The other quantities are unchecked. No measured shift was compared for Ca. No measured shift was compared for Ra.", "limits": "There is no silicon channel, gate metal or fixed charge, and the layer was put at the interface by hand. The potentials have no explicit long-range electrostatics. PET-MAD's energies favour large dipoles more than r²SCAN's do, so it probably exaggerates differences between layers. The slab's free faces can set its gap. The melt's height is fixed by an assumed volume for each oxide, which the added thickness mostly repeats.", "note": "This is one small glass. Its step scatters from glass to glass by 0.6 to 1.2 V, depending on the layer, so only the mean of many is a prediction. A state's shares are as the DFT code divides it among the atoms, and another division would give other shares.", "zero_of_the_shifts": "The blank only adds HfO₂ to HfO₂, which should shift nothing, yet its vacuum step lies 0.26 ± 0.05 V from that of the stack with no layer, for an unknown cause. So the zero of these shifts is unsure by about that much, and those from the blank were mostly more negative than the measured ones.", "threshold_shift_of_all_cells_V": {"mean": -1.107, "standard_error": 0.083, "cells": 127, "mean_from_the_stack_with_no_layer": -0.846}, "r2SCAN": {"vacuum_step_hafnia_less_silica_eV": -1.128, "slab_gap_eV": 3.251, "highest_filled_state_shares": {"Si": 0.0, "O": 0.92, "Hf": 0.01, "Ca": 0.07, "Ra": 0.01}, "lowest_empty_state_shares": {"Si": 0.01, "O": 0.43, "Hf": 0.35, "Ca": 0.08, "Ra": 0.13}, "threshold_shift_V": -0.65, "largest_force_left_eV_per_angstrom": 0.113, "dopants": {"Ca": {"effective_coordination_number": 4.88, "oxygen_bond_angstrom": 2.291, "share_of_its_oxygens_on_Si": 0.38, "share_of_its_oxygens_on_Hf": 0.58}, "Ra": {"effective_coordination_number": 4.36, "oxygen_bond_angstrom": 2.738, "share_of_its_oxygens_on_Si": 0.8, "share_of_its_oxygens_on_Hf": 0.3}}, "Si_O_Si_bridges": 44, "oxygens_on_one_Si": 8, "O_O_bonds": 0}, "structure_from_the_learned_potentials": {"cell_angstrom": [10.5, 10.5, 29.0], "elements": "Si O O Si O O O O O O O O O O Si O O O O Si O Si O Si O O O Si O O Si O Si Si O O O O O Si O O Si Si Si Si Si O O O O O O Si Si O O O Si Si Si Si O O O O O O Si Si O O O O O Hf O O Hf Hf O O O Hf Hf O Hf O Hf O O Hf O O O O O O O O O O Hf Hf O Hf O Hf Hf Hf O O Hf O O O O O O O O Hf O O O O O O Hf O O Hf O Hf Hf O Hf O Hf Hf Hf O O O O Ca Ca Ca O Ca O Ca O O O Ra Ca O O Ra", "tags": "0110000011001011011111110101001001100110111010111110011011000011000001101222211212122212221112222212212111211111211122111211212112221111222121221111111111111111", "positions_angstrom": [[5.218, 5.362, 7.946], [0.379, 4.742, 11.892], [7.044, 1.616, 10.707], [4.324, 3.213, 6.057], [1.137, 1.319, 5.872], [6.629, 0.207, 6.075], [0.399, 10.289, 8.027], [4.559, 6.758, 7.386], [8.512, 3.566, 9.376], [0.437, 2.07, 12.807], [2.836, 3.386, 5.415], [2.194, 7.564, 6.602], [0.883, 8.672, 10.061], [7.838, 1.337, 8.192], [9.428, 4.889, 9.053], [0.48, 4.573, 9.379], [4.456, 1.588, 6.185], [8.878, 8.892, 9.49], [2.808, 5.216, 10.709], [9.926, 1.088, 12.053], [5.236, 5.328, 9.564], [4.194, 10.041, 9.344], [3.28, 0.791, 9.975], [1.845, 2.025, 13.664], [0.028, 6.51, 5.454], [1.461, 7.876, 12.577], [10.154, 7.907, 7.608], [1.353, 4.423, 10.728], [5.563, 3.87, 5.18], [4.366, 4.037, 7.479], [0.398, 8.56, 11.66], [4.326, 9.26, 6.234], [7.028, 4.199, 5.882], [8.196, 2.0, 9.647], [6.924, 7.683, 10.847], [3.38, 8.829, 8.598], [7.637, 2.713, 6.091], [4.917, 9.388, 10.594], [1.922, 2.842, 10.732], [1.472, 2.885, 6.151], [6.016, 6.089, 14.488], [6.831, 9.904, 12.231], [5.951, 8.717, 11.623], [0.607, 7.782, 6.284], [4.878, 6.448, 13.392], [0.201, 0.11, 6.405], [8.482, 7.6, 10.456], [9.456, 7.788, 11.738], [8.534, 1.194, 12.839], [0.128, 10.134, 12.058], [3.007, 1.393, 12.578], [1.792, 2.91, 7.743], [9.182, 0.542, 6.094], [4.371, 4.76, 10.815], [7.007, 1.025, 12.262], [9.522, 5.233, 7.504], [4.451, 3.114, 10.936], [1.636, 0.983, 14.867], [10.381, 8.952, 8.84], [7.81, 1.194, 6.59], [5.103, 0.162, 6.627], [3.623, 8.076, 7.173], [8.764, 6.166, 9.787], [5.952, 1.74, 13.159], [5.194, 0.178, 8.234], [0.514, 9.245, 5.57], [6.644, 5.122, 7.177], [0.252, 3.848, 5.678], [9.777, 5.136, 5.916], [3.279, 2.012, 11.11], [5.037, 5.318, 12.185], [8.309, 4.967, 5.195], [0.219, 10.029, 20.142], [5.484, 8.579, 21.995], [5.486, 5.86, 21.81], [1.988, 7.114, 23.392], [1.987, 5.861, 21.81], [1.892, 7.526, 18.11], [9.167, 6.15, 19.732], [5.482, 1.859, 23.384], [9.016, 10.325, 18.081], [3.733, 0.566, 23.748], [3.742, 10.125, 20.142], [7.234, 9.697, 22.281], [0.235, 4.452, 22.298], [1.982, 3.334, 22.002], [5.92, 6.693, 16.461], [7.231, 3.006, 23.818], [8.981, 1.859, 23.386], [8.984, 3.337, 22.005], [0.737, 6.343, 15.394], [3.665, 3.528, 18.495], [7.296, 2.106, 19.733], [7.233, 8.261, 23.814], [1.978, 0.61, 21.797], [8.988, 5.865, 21.817], [8.981, 0.612, 21.797], [1.986, 8.581, 21.994], [1.964, 2.371, 18.014], [0.232, 3.006, 23.82], [5.483, 0.608, 21.796], [3.718, 4.672, 20.172], [3.734, 4.449, 22.291], [2.04, 0.87, 19.683], [0.25, 4.753, 20.203], [5.262, 6.09, 19.691], [3.736, 8.262, 23.813], [2.016, 6.26, 19.724], [7.458, 3.678, 18.201], [0.318, 3.554, 18.564], [5.69, 10.304, 18.039], [7.298, 8.129, 16.318], [5.485, 7.113, 23.393], [4.255, 7.726, 16.332], [6.125, 7.485, 18.578], [9.325, 4.989, 18.116], [7.231, 0.564, 23.753], [3.738, 5.817, 23.765], [8.895, 7.708, 18.502], [7.283, 9.992, 20.117], [7.227, 4.993, 19.869], [3.735, 9.697, 22.277], [1.946, 4.838, 18.203], [6.993, 4.887, 16.72], [7.235, 5.818, 23.771], [4.615, 5.355, 17.844], [8.985, 8.584, 22.003], [1.781, 10.23, 18.073], [8.995, 0.97, 19.719], [5.485, 3.333, 21.999], [0.242, 5.818, 23.774], [1.981, 1.859, 23.385], [3.777, 2.061, 19.847], [5.538, 0.959, 19.65], [7.337, 9.102, 18.102], [0.249, 2.068, 19.928], [0.236, 9.699, 22.279], [0.23, 0.564, 23.754], [8.987, 7.116, 23.399], [0.315, 8.774, 18.444], [7.234, 4.451, 22.296], [3.735, 7.271, 19.996], [3.732, 3.007, 23.814], [0.239, 8.262, 23.813], [5.507, 2.768, 17.987], [0.163, 0.724, 16.538], [2.603, 6.113, 16.424], [1.089, 1.623, 9.132], [0.31, 7.292, 20.049], [1.423, 5.624, 13.499], [0.046, 8.967, 16.448], [9.364, 6.965, 16.154], [9.603, 1.445, 10.424], [2.409, 3.456, 14.1], [3.478, 6.243, 14.117], [5.042, 3.321, 14.664], [3.827, 8.831, 18.288], [5.087, 7.932, 12.74], [9.166, 2.473, 17.867], [2.259, 8.917, 14.725]]}, "structure_after_r2SCAN": {"cell_angstrom": [10.5, 10.5, 29.0], "elements": "Si O O Si O O O O O O O O O O Si O O O O Si O Si O Si O O O Si O O Si O Si Si O O O O O Si O O Si Si Si Si Si O O O O O O Si Si O O O Si Si Si Si O O O O O O Si Si O O O O O Hf O O Hf Hf O O O Hf Hf O Hf O Hf O O Hf O O O O O O O O O O Hf Hf O Hf O Hf Hf Hf O O Hf O O O O O O O O Hf O O O O O O Hf O O Hf O Hf Hf O Hf O Hf Hf Hf O O O O Ca Ca Ca O Ca O Ca O O O Ra Ca O O Ra", "tags": "0110000011001011011111110101001001100110111010111110011011000011000001101222211212122212221112222212212111211111211122111211212112221111222121221111111111111111", "positions_angstrom": [[5.218, 5.362, 7.946], [0.532, 4.826, 11.968], [7.154, 1.723, 10.72], [4.324, 3.213, 6.057], [1.137, 1.319, 5.872], [6.629, 0.207, 6.075], [0.399, 10.289, 8.027], [4.559, 6.758, 7.386], [8.646, 3.584, 9.362], [0.592, 2.117, 12.741], [2.836, 3.386, 5.415], [2.194, 7.564, 6.602], [0.914, 8.669, 10.032], [7.838, 1.337, 8.192], [9.514, 4.946, 9.073], [0.585, 4.767, 9.418], [4.456, 1.588, 6.185], [8.895, 8.915, 9.509], [2.925, 5.318, 10.764], [10.063, 1.13, 12.018], [5.299, 5.382, 9.561], [4.217, 10.036, 9.348], [3.375, 0.843, 9.963], [2.031, 2.182, 13.555], [0.028, 6.51, 5.454], [1.597, 7.944, 12.569], [10.154, 7.907, 7.608], [1.463, 4.529, 10.767], [5.563, 3.87, 5.18], [4.366, 4.037, 7.479], [0.508, 8.594, 11.658], [4.326, 9.26, 6.234], [7.028, 4.199, 5.882], [8.292, 2.025, 9.625], [7.012, 7.741, 10.96], [3.38, 8.829, 8.598], [7.637, 2.713, 6.091], [4.977, 9.376, 10.569], [2.041, 2.943, 10.661], [1.472, 2.885, 6.151], [6.248, 6.329, 14.558], [6.851, 10.054, 12.228], [6.029, 8.822, 11.65], [0.607, 7.782, 6.284], [5.072, 6.593, 13.47], [0.201, 0.11, 6.405], [8.55, 7.63, 10.508], [9.561, 7.831, 11.753], [8.68, 1.231, 12.806], [0.264, 10.178, 12.021], [3.142, 1.443, 12.503], [1.792, 2.91, 7.743], [9.182, 0.542, 6.094], [4.485, 4.87, 10.878], [7.131, 1.161, 12.284], [9.522, 5.233, 7.504], [4.57, 3.221, 10.946], [1.924, 1.227, 14.832], [10.381, 8.952, 8.84], [7.81, 1.194, 6.59], [5.103, 0.162, 6.627], [3.623, 8.076, 7.173], [8.795, 6.2, 9.809], [6.15, 1.922, 13.226], [5.194, 0.178, 8.234], [0.514, 9.245, 5.57], [6.644, 5.122, 7.177], [0.252, 3.848, 5.678], [9.777, 5.136, 5.916], [3.397, 2.117, 11.061], [5.166, 5.466, 12.237], [8.309, 4.967, 5.195], [0.803, 10.583, 20.25], [6.092, 9.194, 22.1], [6.093, 6.475, 21.916], [2.595, 7.729, 23.497], [2.594, 6.476, 21.916], [2.466, 8.034, 18.211], [9.76, 6.678, 19.852], [6.09, 2.474, 23.489], [9.59, 10.82, 18.159], [4.34, 1.181, 23.854], [4.339, 10.679, 20.214], [7.841, 10.312, 22.386], [0.842, 5.066, 22.403], [2.589, 3.949, 22.107], [6.396, 7.149, 16.484], [7.838, 3.621, 23.923], [9.588, 2.474, 23.492], [9.591, 3.952, 22.11], [1.09, 6.438, 15.568], [4.278, 4.067, 18.627], [7.911, 2.676, 19.867], [7.841, 8.876, 23.92], [2.585, 1.225, 21.902], [9.596, 6.48, 21.922], [9.588, 1.227, 21.903], [2.594, 9.196, 22.099], [2.609, 2.892, 18.116], [0.839, 3.62, 23.925], [6.09, 1.223, 21.902], [4.337, 5.242, 20.281], [4.341, 5.064, 22.396], [2.638, 1.395, 19.76], [0.864, 5.294, 20.306], [5.848, 6.668, 19.78], [4.343, 8.877, 23.918], [2.608, 6.803, 19.823], [8.067, 4.235, 18.308], [0.925, 4.067, 18.656], [6.28, 10.876, 18.098], [7.797, 8.588, 16.38], [6.092, 7.728, 23.498], [4.74, 8.196, 16.33], [6.616, 8.075, 18.632], [9.933, 5.507, 18.248], [7.838, 1.179, 23.858], [4.345, 6.432, 23.871], [9.403, 8.223, 18.655], [7.871, 10.56, 20.196], [7.817, 5.58, 19.981], [4.342, 10.312, 22.382], [2.558, 5.353, 18.33], [7.649, 5.482, 16.859], [7.842, 6.432, 23.876], [5.21, 5.894, 17.935], [9.592, 9.198, 22.108], [2.314, 10.746, 18.16], [9.584, 1.496, 19.793], [6.092, 3.948, 22.104], [0.85, 6.433, 23.879], [2.588, 2.474, 23.49], [4.379, 2.621, 19.98], [6.152, 1.528, 19.728], [7.885, 9.611, 18.136], [0.853, 2.61, 20.016], [0.843, 10.314, 22.384], [0.837, 1.179, 23.859], [9.594, 7.731, 23.504], [0.873, 9.267, 18.538], [7.841, 5.066, 22.401], [4.314, 7.831, 20.083], [4.339, 3.622, 23.92], [0.846, 8.877, 23.918], [6.125, 3.295, 18.137], [0.646, 1.084, 16.581], [3.016, 6.618, 16.506], [1.224, 1.569, 9.158], [0.891, 7.834, 20.144], [1.614, 5.762, 13.586], [0.574, 9.303, 16.559], [9.83, 7.268, 16.364], [9.71, 1.452, 10.376], [2.612, 3.627, 13.87], [3.697, 6.393, 14.241], [5.206, 3.565, 14.738], [4.389, 9.363, 18.313], [5.17, 8.09, 12.807], [9.748, 2.986, 17.981], [2.751, 9.224, 14.531]]}, "run_times": ["melt and quench of 2 cells with the learned potential PET-MAD, 64 runs (160 atoms): 3,443 to 6,582 s each on 4 vCPUs (AMD EPYC, Intel Xeon).", "r²SCAN relaxation, 127 runs (160 atoms): 231 to 2,718 s each on 16 vCPUs (AMD EPYC, Intel Xeon).", "HSE06 single point, 4 runs (160 atoms): 812 to 946 s each on 16 vCPUs (Intel Xeon)."]}